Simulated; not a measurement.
{"material": "amorphous Si₁O₁.₂₂N₀.₅₂ on Ga₂AsSb", "family": "amorphous insulators on silicon, germanium and other cubic channels", "design": {"channel": "Ga2AsSb", "host": "Si", "guest": null, "share": 0.3, "nitrogen": 0.3}, "what": "one periodic stack of amorphous Si₁O₁.₂₂N₀.₅₂ and Ga₂AsSb(001), with two interfaces", "formula": "Ga48As20N36O82Sb20Si62", "method": "A stack is periodic, with two abrupt interfaces on Ga₂AsSb(001), and has no native oxide, interlayer, hydrogen or fixed charge. Both of the channel's faces end in Ga. The insulator has just enough extra anions to take the electrons of the faces' cut bonds. The channel is an unstrained, ordered cell of eight atoms, and not a random alloy. The insulator was melted and quenched between the faces by the learned potential PET-MAD, with every mass set to 25 u, under restraints that keep the channel whole, its back bonds free of anions, the anions apart and the film unpolarised. Then r²SCAN relaxed it for up to about eight steps at one k-point, with the channel's inner planes held, and lined up the two sides by the potentials at their atoms. The insulator's edges are medians over 6 cells of the glass alone, which PET-MAD quenched and r²SCAN relaxed. They are from PBE0 with 1/ε∞ of exact exchange, in one snapshot of PET-MAD's zero-point and 300 K vibrations. The channel's edges are HSE06's at r²SCAN's lattice, with the valence edge raised as spin–orbit coupling raises r²SCAN's. The code is our DFT code, but for the channel's lattice and spin–orbit shift and the glass's ε∞, which are VASP's.", "check_against_measurements": {"summary": "This method failed its check, against internal photoemission from one group on 12 channels and photoemission from seven groups on silicon. Between channels, a change in the insulator's conduction edge over the channel's valence edge was 0.68 eV off (root mean square), where 0.5 was allowed and predicting no change gives 0.70. A change of insulator was 0.69 eV off for electrons, against 0.64, and 0.87 for holes, against 0.92. Without silica, both were about twice as far off as predicting no change. Against internal photoemission, the conduction edges of insulators other than silica lay 0.5 eV too low on silicon, on average, and 0.5 eV too high on germanium. Barriers for holes were 0.7 eV too high on average, and Al₂O₃'s and HfO₂'s on silicon 0.9 to 2.3 eV too high. Nine of the alloy channels weren't compared, SiGe among them. The channel's gap, which the barrier for electrons subtracts, is unchecked, as are the density, the permittivity and the bonds.", "properties": {}}, "caveats": ["The potential feels no long-range field, and it sets where the ions near the interface end up, and so the interface's dipole. Melting eight pairs again in r²SCAN moved their mean barriers by up to 0.7 eV, and the standard errors leave that out.", "A stack has a gap if r²SCAN gives it over 0.3 eV at its one k-point. The others are averaged in, and the mean is unsound if they are the majority.", "By our own rule, a cell is partly crystallised if its cations' strongest Bragg peak is over half a perfect crystal's. Glassy ones have 0.15 to 0.4 of it, and some lie between.", "The hybrid's gaps of these glasses can miss those of real films by about 2 eV either way. Silica's is 9.9 eV against a measured 8.9 (Afanas'ev and Stesmans, 2000)."], "this_stack": {"electron_barrier_ev": 2.705, "hole_barrier_ev": 3.465, "r2scan_gap_at_one_k_point_ev": 0.085}, "mean_of_all_stacks": {"electron_barrier_ev": 3.509, "hole_barrier_ev": 2.662, "percent_with_a_gap": 60.0}, "partly_crystallised": false, "strongest_bragg_peak_of_the_cations": 0.194, "mean_atom_of_the_channel_faces": {"bonds_to_insulator_anions": 1.562, "bonds_to_insulator_cations": 0.125, "bonds_along_the_face": 0.125, "share_with_under_four_bonds": 0.375}, "largest_force_left_ev_angstrom": 0.072, "quench_ps": 13.8, "structure_from_learned_potential": {"lattice_angstrom": [[11.814, 0.0, 0.0], [0.0, 11.814, 0.0], [0.0, 0.0, 34.597]], "sites_fractional": [["Ga", 0.0684, 0.0163, 0.411], ["Ga", 0.2447, 0.267, 0.4256], ["Ga", 0.9667, 0.4475, 0.4212], ["Ga", 0.2865, 0.7671, 0.4233], ["Ga", 0.4961, 0.9838, 0.4326], ["Ga", 0.8099, 0.3079, 0.4113], ["Ga", 0.46, 0.4542, 0.4525], ["Ga", 0.7439, 0.7639, 0.4225], ["As", 0.1257, 0.3758, 0.3794], ["Sb", 0.3852, 0.1308, 0.3876], ["As", 0.1576, 0.8677, 0.3765], ["Sb", 0.3972, 0.6036, 0.3903], ["As", 0.6235, 0.3807, 0.389], ["Sb", 0.8829, 0.1159, 0.3814], ["As", 0.6147, 0.8765, 0.3829], ["Sb", 0.879, 0.6276, 0.3849], ["Ga", 0.0116, 0.248, 0.3399], ["Ga", 0.2575, 0.0136, 0.3398], ["Ga", 0.013, 0.7488, 0.3417], ["Ga", 0.2447, 0.5066, 0.3431], ["Ga", 0.5193, 0.2529, 0.344], ["Ga", 0.7362, 0.0008, 0.3419], ["Ga", 0.5059, 0.7429, 0.3429], ["Ga", 0.7375, 0.5048, 0.3437], ["As", 0.125, 0.125, 0.2988], ["Sb", 0.375, 0.375, 0.2988], ["As", 0.125, 0.625, 0.2988], ["Sb", 0.375, 0.875, 0.2988], ["As", 0.625, 0.125, 0.2988], ["Sb", 0.875, 0.375, 0.2988], ["As", 0.625, 0.625, 0.2988], ["Sb", 0.875, 0.875, 0.2988], ["Ga", 0.0087, 0.0, 0.2561], ["Ga", 0.2413, 0.25, 0.2561], ["Ga", 0.0087, 0.5, 0.2561], ["Ga", 0.2413, 0.75, 0.2561], ["Ga", 0.5087, 0.0, 0.2561], ["Ga", 0.7413, 0.25, 0.2561], ["Ga", 0.5087, 0.5, 0.2561], ["Ga", 0.7413, 0.75, 0.2561], ["As", 0.125, 0.375, 0.2134], ["Sb", 0.375, 0.125, 0.2134], ["As", 0.125, 0.875, 0.2134], ["Sb", 0.375, 0.625, 0.2134], ["As", 0.625, 0.375, 0.2134], ["Sb", 0.875, 0.125, 0.2134], ["As", 0.625, 0.875, 0.2134], ["Sb", 0.875, 0.625, 0.2134], ["Ga", 0.0087, 0.25, 0.1707], ["Ga", 0.2413, 0.0, 0.1707], ["Ga", 0.0087, 0.75, 0.1707], ["Ga", 0.2413, 0.5, 0.1707], ["Ga", 0.5087, 0.25, 0.1707], ["Ga", 0.7413, 0.0, 0.1707], ["Ga", 0.5087, 0.75, 0.1707], ["Ga", 0.7413, 0.5, 0.1707], ["As", 0.125, 0.125, 0.128], ["Sb", 0.375, 0.375, 0.128], ["As", 0.125, 0.625, 0.128], ["Sb", 0.375, 0.875, 0.128], ["As", 0.625, 0.125, 0.128], ["Sb", 0.875, 0.375, 0.128], ["As", 0.625, 0.625, 0.128], ["Sb", 0.875, 0.875, 0.128], ["Ga", 0.0015, 0.0049, 0.0831], ["Ga", 0.2434, 0.2533, 0.0838], ["Ga", 0.0155, 0.4939, 0.0861], ["Ga", 0.2433, 0.7482, 0.0852], ["Ga", 0.5071, 0.0057, 0.0848], ["Ga", 0.749, 0.2401, 0.085], ["Ga", 0.5043, 0.503, 0.0833], ["Ga", 0.7315, 0.7612, 0.0843], ["As", 0.1353, 0.3826, 0.0405], ["Sb", 0.3785, 0.129, 0.0404], ["As", 0.1381, 0.8899, 0.0448], ["Sb", 0.3802, 0.6418, 0.038], ["As", 0.6181, 0.3537, 0.0455], ["Sb", 0.8815, 0.1329, 0.034], ["As", 0.6145, 0.8875, 0.0387], ["Sb", 0.8807, 0.6312, 0.0477], ["Ga", 0.0676, 0.2328, 0.9949], ["Ga", 0.2556, 0.0057, 0.9921], ["Ga", 0.039, 0.7447, 0.012], ["Ga", 0.2463, 0.5183, 0.995], ["Ga", 0.5247, 0.218, 0.9909], ["Ga", 0.7053, 0.0369, 0.9961], ["Ga", 0.4646, 0.8099, 0.9914], ["Ga", 0.7422, 0.4863, 0.018], ["O", 0.8599, 0.9622, 0.585], ["O", 0.0503, 0.482, 0.9473], ["N", 0.0753, 0.8668, 0.8584], ["Si", 0.0438, 0.9725, 0.8257], ["N", 0.3019, 0.2138, 0.527], ["Si", 0.7989, 0.5538, 0.9339], ["N", 0.7413, 0.1808, 0.6719], ["Si", 0.2946, 0.8478, 0.652], ["O", 0.6209, 0.9993, 0.7194], ["N", 0.3011, 0.7508, 0.7638], ["O", 0.4694, 0.9099, 0.528], ["Si", 0.1714, 0.0236, 0.6078], ["N", 0.9244, 0.7851, 0.6425], ["Si", 0.9187, 0.3413, 0.5599], ["O", 0.72, 0.1995, 0.4909], ["N", 0.9085, 0.7376, 0.5735], ["O", 0.2333, 0.031, 0.5672], ["Si", 0.9725, 0.7562, 0.7479], ["O", 0.7577, 0.9818, 0.7783], ["O", 0.2878, 0.0039, 0.497], ["Si", 0.8777, 0.9673, 0.7555], ["Si", 0.8467, 0.854, 0.6767], ["Si", 0.5372, 0.462, 0.8828], ["Si", 0.233, 0.7912, 0.7186], ["O", 0.5371, 0.7997, 0.5876], ["O", 0.6576, 0.6624, 0.4504], ["O", 0.5313, 0.2172, 0.5299], ["O", 0.513, 0.5304, 0.843], ["Si", 0.3818, 0.2357, 0.8802], ["Si", 0.5335, 0.0321, 0.8522], ["O", 0.838, 0.4907, 0.7387], ["O", 0.8793, 0.2154, 0.5459], ["O", 0.4555, 0.5954, 0.5771], ["O", 0.3843, 0.5739, 0.7052], ["Si", 0.0554, 0.6165, 0.937], ["O", 0.4808, 0.7594, 0.8129], ["Si", 0.9652, 0.9377, 0.8892], ["Si", 0.2841, 0.3506, 0.509], ["Si", 0.6422, 0.3135, 0.7618], ["N", 0.622, 0.1815, 0.7454], ["Si", 0.6183, 0.1233, 0.9106], ["O", 0.9394, 0.0219, 0.851], ["Si", 0.9759, 0.3594, 0.8413], ["O", 0.1565, 0.3937, 0.5124], ["O", 0.6905, 0.598, 0.6955], ["Si", 0.3682, 0.3633, 0.9395], ["O", 0.7503, 0.6316, 0.5194], ["Si", 0.7377, 0.4765, 0.708], ["Si", 0.5609, 0.4973, 0.8017], ["O", 0.1202, 0.6623, 0.9765], ["O", 0.2327, 0.5393, 0.7638], ["O", 0.6913, 0.5348, 0.7944], ["O", 0.981, 0.1688, 0.6743], ["O", 0.0386, 0.4023, 0.8801], ["O", 0.0727, 0.928, 0.6049], ["O", 0.2758, 0.7897, 0.5202], ["N", 0.3587, 0.7962, 0.6917], ["N", 0.6053, 0.1055, 0.9602], ["N", 0.1416, 0.1479, 0.436], ["Si", 0.1566, 0.1796, 0.8447], ["N", 0.3048, 0.9886, 0.6351], ["Si", 0.821, 0.7434, 0.5331], ["O", 0.5654, 0.0425, 0.8054], ["Si", 0.9705, 0.619, 0.8175], ["N", 0.1579, 0.115, 0.9724], ["O", 0.331, 0.5826, 0.5116], ["N", 0.8433, 0.4202, 0.919], ["O", 0.4283, 0.3742, 0.8875], ["O", 0.8571, 0.2981, 0.8543], ["O", 0.0371, 0.5049, 0.4617], ["O", 0.3991, 0.3424, 0.6581], ["O", 0.2035, 0.6931, 0.4586], ["Si", 0.898, 0.9184, 0.4765], ["O", 0.5601, 0.0522, 0.475], ["Si", 0.4113, 0.0816, 0.6314], ["Si", 0.4177, 0.2525, 0.5522], ["Si", 0.8499, 0.7155, 0.8945], ["N", 0.3342, 0.3579, 0.4615], ["O", 0.8136, 0.8913, 0.4408], ["O", 0.2925, 0.7629, 0.858], ["O", 0.8794, 0.0846, 0.7309], ["N", 0.9108, 0.6799, 0.7793], ["Si", 0.7503, 0.3077, 0.6422], ["Si", 0.8639, 0.1077, 0.6851], ["Si", 0.3509, 0.5001, 0.744], ["N", 0.9961, 0.0019, 0.9293], ["O", 0.858, 0.85, 0.8934], ["O", 0.1755, 0.855, 0.6784], ["Si", 0.5835, 0.6795, 0.9177], ["O", 0.7487, 0.6387, 0.623], ["O", 0.9885, 0.9397, 0.7825], ["Si", 0.46, 0.7024, 0.6073], ["N", 0.2875, 0.4689, 0.9487], ["O", 0.9395, 0.1978, 0.4725], ["Si", 0.8468, 0.1616, 0.5047], ["Si", 0.772, 0.9741, 0.5482], ["O", 0.4532, 0.5618, 0.7748], ["O", 0.7217, 0.2117, 0.9049], ["N", 0.9336, 0.4733, 0.8122], ["O", 0.1285, 0.1498, 0.8886], ["N", 0.9143, 0.6485, 0.9337], ["Si", 0.3565, 0.8868, 0.5016], ["O", 0.7854, 0.4093, 0.6715], ["O", 0.7173, 0.8056, 0.6726], ["O", 0.9115, 0.6624, 0.8568], ["Si", 0.8133, 0.4642, 0.7843], ["Si", 0.1863, 0.6644, 0.7772], ["Si", 0.8847, 0.6649, 0.6161], ["Si", 0.439, 0.7146, 0.7725], ["O", 0.5641, 0.7431, 0.9579], ["O", 0.1128, 0.6085, 0.522], ["N", 0.7133, 0.8451, 0.5404], ["Si", 0.0929, 0.2299, 0.6586], ["N", 0.9275, 0.4403, 0.5265], ["O", 0.0554, 0.362, 0.6563], ["O", 0.1328, 0.1468, 0.6233], ["Si", 0.2243, 0.6678, 0.5037], ["O", 0.4873, 0.3358, 0.9602], ["O", 0.5214, 0.7273, 0.735], ["O", 0.9044, 0.7975, 0.5003], ["O", 0.0393, 0.3614, 0.5848], ["Si", 0.4245, 0.8007, 0.8549], ["N", 0.3473, 0.3632, 0.7361], ["Si", 0.6408, 0.047, 0.7661], ["Si", 0.6216, 0.1263, 0.6982], ["N", 0.3866, 0.3932, 0.5446], ["O", 0.5291, 0.5503, 0.9173], ["N", 0.8959, 0.8543, 0.7233], ["Si", 0.4367, 0.5263, 0.5351], ["N", 0.527, 0.6791, 0.6519], ["N", 0.1116, 0.7296, 0.7382], ["Si", 0.9878, 0.3803, 0.9239], ["N", 0.1174, 0.6586, 0.8203], ["O", 0.3203, 0.2413, 0.9221], ["Si", 0.3162, 0.3181, 0.6943], ["Si", 0.4961, 0.2641, 0.6374], ["O", 0.9561, 0.5496, 0.6253], ["N", 0.7222, 0.6505, 0.9041], ["N", 0.8464, 0.0173, 0.5089], ["O", 0.6551, 0.3976, 0.8751], ["O", 0.0693, 0.2702, 0.8239], ["O", 0.6397, 0.0095, 0.8825], ["Si", 0.5703, 0.8239, 0.5426], ["O", 0.3337, 0.7607, 0.6171], ["O", 0.5111, 0.7502, 0.8856], ["O", 0.1442, 0.0648, 0.8179], ["Si", 0.1531, 0.744, 0.8611], ["N", 0.4995, 0.1541, 0.878], ["O", 0.5463, 0.7172, 0.515], ["O", 0.3544, 0.9015, 0.9725], ["Si", 0.0496, 0.4861, 0.5079], ["O", 0.3928, 0.8641, 0.4551], ["O", 0.4347, 0.9375, 0.8537], ["N", 0.5038, 0.1371, 0.6653], ["O", 0.2916, 0.2212, 0.845], ["N", 0.019, 0.9787, 0.4611], ["Si", 0.7695, 0.3305, 0.8892], ["O", 0.851, 0.9864, 0.664], ["O", 0.663, 0.0601, 0.5486], ["O", 0.6333, 0.4002, 0.7246], ["Si", 0.9466, 0.8627, 0.6001], ["Si", 0.0706, 0.1215, 0.9313], ["O", 0.1009, 0.1231, 0.5165], ["O", 0.7647, 0.3325, 0.7822], ["Si", 0.4547, 0.6904, 0.6949], ["Si", 0.6137, 0.1269, 0.5093], ["N", 0.8482, 0.3404, 0.6078], ["O", 0.5463, 0.3642, 0.7914], ["N", 0.0074, 0.2528, 0.9439], ["Si", 0.2304, 0.0939, 0.526], ["N", 0.4257, 0.1929, 0.6002], ["N", 0.5408, 0.5102, 0.498], ["Si", 0.9721, 0.4122, 0.6221], ["O", 0.7183, 0.5353, 0.9706], ["O", 0.1227, 0.6711, 0.9001], ["Si", 0.0533, 0.1157, 0.4727], ["Si", 0.6308, 0.6252, 0.4941], ["O", 0.6153, 0.3215, 0.6287], ["Si", 0.6723, 0.6818, 0.6592], ["O", 0.2115, 0.2372, 0.6847]]}, "structure_after_r2scan": {"lattice_angstrom": [[11.814, 0.0, 0.0], [0.0, 11.814, 0.0], [0.0, 0.0, 34.597]], "sites_fractional": [["Ga", 0.0589, 0.0149, 0.4127], ["Ga", 0.2315, 0.2663, 0.4284], ["Ga", 0.96, 0.4515, 0.4232], ["Ga", 0.2781, 0.7695, 0.4249], ["Ga", 0.488, 0.9852, 0.4348], ["Ga", 0.8063, 0.3131, 0.4125], ["Ga", 0.4274, 0.4679, 0.4574], ["Ga", 0.7303, 0.7623, 0.4242], ["As", 0.118, 0.3775, 0.3805], ["Sb", 0.3811, 0.1348, 0.3895], ["As", 0.1524, 0.8704, 0.3772], ["Sb", 0.3898, 0.6032, 0.3921], ["As", 0.6241, 0.383, 0.3862], ["Sb", 0.8735, 0.119, 0.3823], ["As", 0.6061, 0.8779, 0.3835], ["Sb", 0.8746, 0.6321, 0.3867], ["Ga", 0.0083, 0.2459, 0.3408], ["Ga", 0.2567, 0.0147, 0.341], ["Ga", 0.0104, 0.7473, 0.3421], ["Ga", 0.2418, 0.503, 0.3436], ["Ga", 0.5182, 0.2531, 0.3439], ["Ga", 0.7332, 0.9974, 0.3422], ["Ga", 0.5043, 0.7406, 0.3434], ["Ga", 0.7404, 0.506, 0.3434], ["As", 0.125, 0.125, 0.2988], ["Sb", 0.375, 0.375, 0.2988], ["As", 0.125, 0.625, 0.2988], ["Sb", 0.375, 0.875, 0.2988], ["As", 0.625, 0.125, 0.2988], ["Sb", 0.875, 0.375, 0.2988], ["As", 0.625, 0.625, 0.2988], ["Sb", 0.875, 0.875, 0.2988], ["Ga", 0.0087, 0.0, 0.2561], ["Ga", 0.2413, 0.25, 0.2561], ["Ga", 0.0087, 0.5, 0.2561], ["Ga", 0.2413, 0.75, 0.2561], ["Ga", 0.5087, 0.0, 0.2561], ["Ga", 0.7413, 0.25, 0.2561], ["Ga", 0.5087, 0.5, 0.2561], ["Ga", 0.7413, 0.75, 0.2561], ["As", 0.125, 0.375, 0.2134], ["Sb", 0.375, 0.125, 0.2134], ["As", 0.125, 0.875, 0.2134], ["Sb", 0.375, 0.625, 0.2134], ["As", 0.625, 0.375, 0.2134], ["Sb", 0.875, 0.125, 0.2134], ["As", 0.625, 0.875, 0.2134], ["Sb", 0.875, 0.625, 0.2134], ["Ga", 0.0087, 0.25, 0.1707], ["Ga", 0.2413, 0.0, 0.1707], ["Ga", 0.0087, 0.75, 0.1707], ["Ga", 0.2413, 0.5, 0.1707], ["Ga", 0.5087, 0.25, 0.1707], ["Ga", 0.7413, 0.0, 0.1707], ["Ga", 0.5087, 0.75, 0.1707], ["Ga", 0.7413, 0.5, 0.1707], ["As", 0.125, 0.125, 0.128], ["Sb", 0.375, 0.375, 0.128], ["As", 0.125, 0.625, 0.128], ["Sb", 0.375, 0.875, 0.128], ["As", 0.625, 0.125, 0.128], ["Sb", 0.875, 0.375, 0.128], ["As", 0.625, 0.625, 0.128], ["Sb", 0.875, 0.875, 0.128], ["Ga", 0.9981, 0.0082, 0.0844], ["Ga", 0.243, 0.25, 0.0857], ["Ga", 0.0093, 0.5011, 0.0872], ["Ga", 0.2417, 0.7477, 0.0855], ["Ga", 0.5051, 0.0068, 0.0848], ["Ga", 0.7469, 0.2412, 0.0855], ["Ga", 0.5033, 0.5049, 0.0839], ["Ga", 0.7306, 0.7591, 0.0847], ["As", 0.124, 0.3742, 0.0452], ["Sb", 0.3725, 0.1271, 0.0404], ["As", 0.1351, 0.8937, 0.0473], ["Sb", 0.3744, 0.6366, 0.0377], ["As", 0.6132, 0.3509, 0.0459], ["Sb", 0.8736, 0.1293, 0.0347], ["As", 0.6077, 0.8808, 0.0393], ["Sb", 0.8759, 0.6313, 0.0459], ["Ga", 0.0533, 0.2336, 0.9982], ["Ga", 0.2407, 0.0054, 0.9939], ["Ga", 0.026, 0.7602, 0.0128], ["Ga", 0.2538, 0.4811, 0.0038], ["Ga", 0.5246, 0.2127, 0.9932], ["Ga", 0.6988, 0.0269, 0.9972], ["Ga", 0.4509, 0.8094, 0.9927], ["Ga", 0.7348, 0.4858, 0.0181], ["O", 0.8457, 0.9612, 0.5873], ["O", 0.0329, 0.4944, 0.9516], ["N", 0.0542, 0.8716, 0.8607], ["Si", 0.0243, 0.9767, 0.8276], ["N", 0.2813, 0.2147, 0.5308], ["Si", 0.7778, 0.5578, 0.9354], ["N", 0.727, 0.1804, 0.6742], ["Si", 0.2775, 0.8461, 0.6537], ["O", 0.6089, 0.9961, 0.7208], ["N", 0.2815, 0.7462, 0.7648], ["O", 0.4535, 0.9142, 0.531], ["Si", 0.1562, 0.0211, 0.6088], ["N", 0.9078, 0.7836, 0.6443], ["Si", 0.9059, 0.345, 0.5622], ["O", 0.7049, 0.2047, 0.4951], ["N", 0.8912, 0.7361, 0.5756], ["O", 0.2184, 0.0269, 0.5684], ["Si", 0.9531, 0.7498, 0.7475], ["O", 0.7464, 0.9806, 0.7796], ["O", 0.2739, 0.0056, 0.4982], ["Si", 0.8654, 0.9664, 0.7564], ["Si", 0.8293, 0.8527, 0.6779], ["Si", 0.5173, 0.4567, 0.8862], ["Si", 0.2147, 0.7847, 0.7194], ["O", 0.5205, 0.8, 0.5894], ["O", 0.6432, 0.6613, 0.452], ["O", 0.5124, 0.2148, 0.5323], ["O", 0.4885, 0.5203, 0.8459], ["Si", 0.3717, 0.2243, 0.8824], ["Si", 0.5252, 0.0257, 0.8537], ["O", 0.815, 0.4888, 0.7424], ["O", 0.868, 0.2196, 0.548], ["O", 0.4375, 0.5958, 0.5795], ["O", 0.3641, 0.5722, 0.7074], ["Si", 0.0335, 0.6277, 0.9381], ["O", 0.46, 0.7553, 0.8144], ["Si", 0.942, 0.9429, 0.8909], ["Si", 0.264, 0.3516, 0.5128], ["Si", 0.6235, 0.3097, 0.7642], ["N", 0.6073, 0.1775, 0.7474], ["Si", 0.6091, 0.1168, 0.9125], ["O", 0.9189, 0.0264, 0.8524], ["Si", 0.9591, 0.3645, 0.8454], ["O", 0.1389, 0.3975, 0.5186], ["O", 0.6695, 0.5936, 0.6973], ["Si", 0.3608, 0.3413, 0.9429], ["O", 0.731, 0.6337, 0.5219], ["Si", 0.7177, 0.4733, 0.7106], ["Si", 0.5385, 0.491, 0.8045], ["O", 0.095, 0.6965, 0.9728], ["O", 0.2132, 0.5361, 0.7665], ["O", 0.6687, 0.5307, 0.7984], ["O", 0.9678, 0.1647, 0.6744], ["O", 0.0196, 0.4123, 0.884], ["O", 0.0576, 0.925, 0.6072], ["O", 0.2631, 0.7919, 0.5218], ["N", 0.3418, 0.7944, 0.6935], ["N", 0.5971, 0.096, 0.9622], ["N", 0.1277, 0.148, 0.4384], ["Si", 0.1405, 0.1823, 0.8478], ["N", 0.2874, 0.9868, 0.6372], ["Si", 0.8038, 0.7442, 0.535], ["O", 0.5548, 0.0335, 0.8069], ["Si", 0.9486, 0.621, 0.8185], ["N", 0.138, 0.1124, 0.975], ["O", 0.3137, 0.5822, 0.5138], ["N", 0.825, 0.4216, 0.9238], ["O", 0.411, 0.3648, 0.8916], ["O", 0.8419, 0.3012, 0.8587], ["O", 0.0283, 0.5035, 0.4649], ["O", 0.3892, 0.3416, 0.6614], ["O", 0.1933, 0.6948, 0.4598], ["Si", 0.8798, 0.9203, 0.4786], ["O", 0.5509, 0.0512, 0.4779], ["Si", 0.3933, 0.0817, 0.6336], ["Si", 0.3998, 0.2525, 0.5545], ["Si", 0.8263, 0.7186, 0.8949], ["N", 0.3122, 0.3602, 0.4655], ["O", 0.7893, 0.8911, 0.4452], ["O", 0.2697, 0.7676, 0.8579], ["O", 0.8678, 0.0834, 0.7318], ["N", 0.8898, 0.6779, 0.7796], ["Si", 0.7367, 0.3078, 0.6445], ["Si", 0.8497, 0.1065, 0.686], ["Si", 0.3302, 0.497, 0.7458], ["N", 0.969, 0.0112, 0.9308], ["O", 0.8362, 0.8536, 0.8951], ["O", 0.1571, 0.8485, 0.6793], ["Si", 0.5615, 0.6768, 0.9188], ["O", 0.7338, 0.6345, 0.6254], ["O", 0.9747, 0.9434, 0.7841], ["Si", 0.4427, 0.7033, 0.6089], ["N", 0.2674, 0.4313, 0.9563], ["O", 0.924, 0.1998, 0.4746], ["Si", 0.8322, 0.165, 0.5071], ["Si", 0.7572, 0.9757, 0.5505], ["O", 0.4331, 0.5574, 0.7771], ["O", 0.7091, 0.2096, 0.9084], ["N", 0.9121, 0.4747, 0.8155], ["O", 0.1117, 0.1524, 0.8916], ["N", 0.8916, 0.6517, 0.9333], ["Si", 0.3439, 0.8893, 0.5031], ["O", 0.7709, 0.406, 0.6752], ["O", 0.701, 0.8012, 0.6749], ["O", 0.8871, 0.6702, 0.8564], ["Si", 0.7915, 0.4617, 0.7878], ["Si", 0.1658, 0.6618, 0.7785], ["Si", 0.8692, 0.6626, 0.6179], ["Si", 0.4193, 0.7101, 0.7739], ["O", 0.5476, 0.7445, 0.9583], ["O", 0.0976, 0.6152, 0.5243], ["N", 0.6974, 0.847, 0.5434], ["Si", 0.0788, 0.2286, 0.6591], ["N", 0.9128, 0.4507, 0.5316], ["O", 0.0399, 0.361, 0.6595], ["O", 0.1195, 0.1453, 0.624], ["Si", 0.2096, 0.6709, 0.5051], ["O", 0.4857, 0.3266, 0.9609], ["O", 0.5026, 0.7231, 0.737], ["O", 0.8887, 0.801, 0.5035], ["O", 0.0261, 0.3588, 0.5883], ["Si", 0.4033, 0.7989, 0.8558], ["N", 0.3284, 0.3602, 0.7385], ["Si", 0.6286, 0.043, 0.7672], ["Si", 0.6077, 0.1235, 0.6998], ["N", 0.3698, 0.3934, 0.5476], ["O", 0.5077, 0.5468, 0.9203], ["N", 0.8804, 0.8532, 0.7245], ["Si", 0.4193, 0.5264, 0.5377], ["N", 0.5098, 0.6779, 0.6535], ["N", 0.0926, 0.7251, 0.7391], ["Si", 0.9728, 0.3898, 0.9282], ["N", 0.0947, 0.6619, 0.8212], ["O", 0.3199, 0.217, 0.9257], ["Si", 0.3019, 0.3156, 0.6962], ["Si", 0.4828, 0.2622, 0.6396], ["O", 0.9429, 0.5496, 0.6287], ["N", 0.6996, 0.6507, 0.9045], ["N", 0.8315, 0.0205, 0.5116], ["O", 0.6372, 0.3955, 0.8796], ["O", 0.0554, 0.2774, 0.8285], ["O", 0.6307, 0.0034, 0.8843], ["Si", 0.5542, 0.8265, 0.5443], ["O", 0.3164, 0.7594, 0.619], ["O", 0.4828, 0.7417, 0.8871], ["O", 0.1248, 0.0695, 0.8206], ["Si", 0.1305, 0.7473, 0.8617], ["N", 0.4921, 0.1483, 0.8787], ["O", 0.5299, 0.7223, 0.5159], ["O", 0.3415, 0.9022, 0.9749], ["Si", 0.0346, 0.491, 0.5114], ["O", 0.3834, 0.8657, 0.4573], ["O", 0.4229, 0.9345, 0.8559], ["N", 0.4896, 0.1346, 0.6673], ["O", 0.2773, 0.217, 0.8484], ["N", 0.0001, 0.9793, 0.4621], ["Si", 0.7536, 0.3309, 0.8936], ["O", 0.8314, 0.9849, 0.6656], ["O", 0.6496, 0.0633, 0.5522], ["O", 0.6136, 0.3965, 0.7272], ["Si", 0.9311, 0.8604, 0.6017], ["Si", 0.051, 0.1262, 0.9338], ["O", 0.0833, 0.1195, 0.5182], ["O", 0.7445, 0.3296, 0.7857], ["Si", 0.4367, 0.6877, 0.6964], ["Si", 0.6, 0.1283, 0.5123], ["N", 0.8337, 0.3433, 0.6106], ["O", 0.5261, 0.3581, 0.7938], ["N", 0.9961, 0.2609, 0.9473], ["Si", 0.2133, 0.0927, 0.5275], ["N", 0.4104, 0.1927, 0.6026], ["N", 0.5221, 0.5136, 0.5008], ["Si", 0.9581, 0.4119, 0.625], ["O", 0.6987, 0.5459, 0.9728], ["O", 0.1013, 0.6699, 0.8993], ["Si", 0.036, 0.1154, 0.4742], ["Si", 0.613, 0.6271, 0.4957], ["O", 0.6012, 0.3219, 0.6314], ["Si", 0.655, 0.6782, 0.6608], ["O", 0.1982, 0.2353, 0.6849]]}, "definitions": "The barrier for holes is the channel's valence edge less the insulator's, and that for electrons is the insulator's conduction edge less the channel's. By our own rule, the glass's valence edge passes over one filled level for every 20 anions, which in oxides usually puts it 0.2 to 0.7 eV under the highest, and with nitrogen can put it further. Its conduction edge passes over up to as many empty levels that are spread over fewer than ten atoms.", "run_times": ["r²SCAN and HSE06 on the channel's crystal in our DFT code (8 atoms): 91 s on 16 vCPUs (AMD EPYC).", "melt, quench and vibrations of the glass with PET-MAD, 6 runs (118 atoms): 2,823 to 2,901 s each on 4 vCPUs (AMD EPYC).", "r²SCAN relaxation of the glass in our DFT code, 6 runs (118 atoms): 81 to 374 s each on 16 vCPUs (AMD EPYC, Intel Xeon).", "levels of the glass in our DFT code, once with HSE06 and twice with dielectric-dependent PBE0, 6 runs (118 atoms): 159 to 203 s each on 16 vCPUs (AMD EPYC).", "melt and quench of the insulator on the channel with PET-MAD, 10 runs (268 atoms): 738 to 1,572 s each on 16 vCPUs (AMD EPYC, Intel Xeon).", "r²SCAN relaxation of the stack in our DFT code, 10 runs (268 atoms): 300 to 610 s each on 16 vCPUs (AMD EPYC, Intel Xeon)."]}